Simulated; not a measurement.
{"formula": "Ba3Lu4O9", "space_group": "R3", "property": "lattice thermal conductivity", "of": {"temperature_K": 600}, "method": {"name": "the phonons' Boltzmann equation with three-phonon, four-phonon and isotope scattering, and wave-like tunnelling between branches, on forces from r²SCAN", "program": "The DFT code, phono3py 4.13 and FourPhonon 1.3, with our own scripts for the force constants", "known_error": "In our tests near 300 K, some in PBEsol, crystals that were too anharmonic for this method or had imaginary modes came out at 0.3 to 4 times the measured value."}, "notes": ["The crystal is taken as perfectly ordered, and any mixing of its elements on one kind of site, as in a solid solution, would usually lower the conductivity, and greatly if their masses differ widely.", "Wavevectors q are in the reciprocal axes of the conventional cell.", "The remaining notes are on the crystal's structure and ground state.", "The gap in r²SCAN is typically 20 to 30% too narrow, by our tests."], "caution": "Some of these results are doubtful; see the notes after them.", "values": {"conductivity_W_per_m_K": null}, "structure": {"cell": {"a": 5.999, "c": 24.866}, "sites": [["Ba", "3a", 0, 0, 0], ["Ba", "3a", 0, 0, 0.1617], ["Ba", "3a", 0, 0, 0.5829], ["Lu", "3a", 0, 0, 0.2987], ["Lu", "3a", 0, 0, 0.4234], ["Lu", "3a", 0, 0, 0.7373], ["Lu", "3a", 0, 0, 0.8623], ["O", "9b", 0.0009, 0.5413, 0.5808], ["O", "9b", 0.0137, 0.4429, 0.0247], ["O", "9b", 0.1133, 0.7645, 0.4684]], "relaxed_in": "r²SCAN", "starting_structure": "a calculated one from the Materials Project"}, "ground_state": {"method": "r²SCAN", "program": "dft", "energy_above_hull_meV_per_atom": 0, "magnetic_order": "none"}, "notes_on_the_results": {"notes": ["The conductivity isn't settled, since at 600 K the calculated widths of its phonons are on average 11.9% of their frequencies, and we trust this perturbation theory only up to 8%. The fitted force constants give no imaginary phonon.", "The solution itself came to 1.14 W/(m K), as a mean over directions. That and the figures below may be far off, and count as no values. In our tests, crystals that were too anharmonic mostly came out at 0.4 to 0.9 times their measured conductivities, but CuI at 4 times. The force constants were fitted to the forces in 92 randomly displaced supercells, with Born charges found by perturbation theory with r²SCAN.", "By direction, the solution came to 1.09 W/(m K) in the plane of a and b, and 1.23 along c.", "The heat capacity is 2.46 MJ/(m³ K). In displacements as large as classical thermal motion's, the cubic forces are 21% of the harmonic ones. The strongest bonds set that figure, which says little of a loosely held atom. Over all the modes, most of which carry little heat, the phonons' widths are on average 11.9% of their frequencies. Four-phonon collisions make 15% of the scattering of those that carry the heat.", "Half of the heat is carried by phonons below 52 cm⁻¹, and nine tenths below 262, in a spectrum that reaches 683. Half is carried by free paths of over 3.0 nm, in modes that hold 0.76% of the heat capacity. Half is carried by phonons that are faster than 2.1 km/s, and half by those that live longer than 1.3 ps. These medians follow whichever modes still carry the heat, so more scattering can raise them.", "By frequency, in steps of 50 cm⁻¹ from zero, the shares of the heat are 50, 18, 14, 3, 4, 4 and 2%, with 5% above 350. By branch, counted from the lowest at each wavevector, the first 6 carry 8, 25, 11, 15, 2 and 3%, and the other 42 together 36%.", "These are the 8 modes with the largest shares of the heat on this mesh of 441 wavevectors, each with its number of equivalent wavevectors, its frequency, speed and lifetime, and their joint share: branch 4 at q = (1/7, 0, 0), ×6, 46 cm⁻¹, 4.7 km/s, 4.2 ps, 8.7%; branch 3 at q = (0, 0, 1/3), ×2, 24 cm⁻¹, 5.2 km/s, 18 ps, 6.3%; branch 2 at q = (1/7, 0, 0), ×6, 24 cm⁻¹, 2.4 km/s, 12 ps, 6.2%; branch 2 at q = (0, 0, 1/3), ×2, 11 cm⁻¹, 2.2 km/s, 62 ps, 4.0%; branch 1 at q = (0, 0, 1/3), ×2, 10 cm⁻¹, 2.3 km/s, 59 ps, 4.0%; branch 2 at q = (0, 1/7, 1/3), ×6, 25 cm⁻¹, 2.2 km/s, 9.6 ps, 3.5%; branch 2 at q = (1/7, 0, 1/3), ×6, 27 cm⁻¹, 2.3 km/s, 4.8 ps, 2.0%; branch 4 at q = (0, 1/7, 1/3), ×6, 50 cm⁻¹, 4.4 km/s, 1.2 ps, 1.9%. The modes nearest Γ also stand for the longer waves that the mesh misses, so their shares, and those of the lowest frequencies, depend on the mesh. The four-phonon rates are sampled at random, so the lifetime and share of a mode that is scattered mostly that way can be far off.", "It would be 11% higher without four-phonon scattering, the same with one isotope of each element, and the same by relaxation times, which treat every collision as resisting the flow. Tunnelling between modes gives 56% of it, or 0.64 W/(m K), which is left out of the shares of the heat above. Tunnelling isn't calculated again for any figure in grains, with one isotope or without four-phonon scattering. Our own correction for the longest sound waves, which phono3py's mesh samples poorly, gives 3% of the conductivity. In grains of 100 nm, whose walls scatter every phonon, it is 1.07 W/(m K), or 94% as much.", "At 600 K its phonons are strongly damped. Heat then also shifts their frequencies, which is left out, and can change the value by a third or more.", "A separate calculation of its harmonic spectrum, by frozen waves, found no imaginary mode at its own wavevectors."]}, "run_times": {"this_property": ["Drawing of randomly displaced supercells: 2 s on 4 vCPUs (Intel Xeon).", "r²SCAN single point, 76 runs: from 11 s (48 atoms, 2×2×2 k-mesh) to 80 s (80 atoms, 6 k-points) on 16 vCPUs, summing to 40 min.", "r²SCAN single point, 20 runs: from 22 s (64 atoms, 2 k-points) to 81 s (80 atoms, 2 k-points) on 4 vCPUs, summing to 15 min.", "r²SCAN DFPT permittivity and Born charges with their ground state (16 atoms, 49 k-points, 64-point k-mesh for the field's response in a reduced basis): 2.8 min on 16 vCPUs (AMD EPYC).", "phono3py and FourPhonon, phonon Boltzmann transport with three-phonon scattering and randomly sampled four-phonon processes, after a fit of force constants to given forces (16 atoms, 441 three-phonon q-points): 5.0 min on 16 vCPUs (Intel Xeon).", "Together these used 14 vCPU-hours."]}}